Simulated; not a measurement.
{"series": "The size of Ir on a site of Co in metals", "what_changes": "the host", "about": "These values are gathered from the members' own records, and the series may have further members that aren't given here. A pair of members is compared in the methods that have both. The methods disagree on it if two put it in opposite orders, each by more than any stated margin, and it's otherwise too close to tell if one is within that margin. Signs are counted likewise. A percentage is null where the mean size is within the margin. Agreement between methods doesn't show that they're right.", "quantities": [{"quantity": "the relaxation volume, in Å³", "methods_and_checks": ["Plane-wave PAW DFT, from supercells' stresses, with each method on its own lattice. On about 4×4×4 k-points the main method (PBEsol, or RPBE in Fe, Co and Ni) missed 63 measured volumes of solutes and vacancies in elemental metals by just over 25% of their mean size on average, with every clear sign right, which narrowly fails a mark that was set beforehand. It was worst in iron and for both vacancies that were checked, whose contractions came out about twice the measured ones. No compound was checked. The series' departures from straight lines depend on the k-mesh, and are unsure."], "members": [{"member": "B20 CoSi", "PBEsol": 6.2, "r²SCAN": 6.5, "RPBE": 6.3}, {"member": "fluorite-type CoSi2", "PBEsol": 8.0, "r²SCAN": 8.1, "RPBE": 8.0}], "agreement": {"margin": 0.7, "all methods": {"on_each_member's_sign": {"agree": 2, "disagree": 0}, "on_each_pair's_order": {"agree": 1, "disagree": 0}}, "r²SCAN against PBEsol": {"on_each_member's_sign": {"agree": 2, "disagree": 0}, "on_each_pair's_order": {"agree": 1, "disagree": 0}, "mean_difference": 0.2, "mean_absolute_difference_as_percent_of_the_mean_size": 2.8, "mean_absolute_difference_in_changes_between_members_as_percent_of_their_mean_size": 11.1}, "RPBE against PBEsol": {"on_each_member's_sign": {"agree": 2, "disagree": 0}, "on_each_pair's_order": {"agree": 1, "disagree": 0}, "mean_difference": 0.05, "mean_absolute_difference_as_percent_of_the_mean_size": 0.7, "mean_absolute_difference_in_changes_between_members_as_percent_of_their_mean_size": 5.6}}}]}